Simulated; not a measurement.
{"formula": "La5In", "space_group": "Cmmm", "property": "orbital make-up of the electronic states", "method": {"name": "r²SCAN, with Löwdin's projections of the states", "program": "our DFT code", "known_error": "In our tests on 61 crystals, our DFT code and VASP agreed within 0.05 eV on a centre and 1 point on a share nine times in ten, but another choice of orbitals often changes a share by 10 to 60% of itself, and typically moves a centre by 0.1 eV, or by 0.3 for an early metal's d and 0.7 for a metal's p."}, "notes": ["Our DFT code projects the states on free atoms' orbitals, made orthogonal by Löwdin's method, and our own script averages over energy, so counts and shares are approximate.", "A shell's centre is the mean energy of the middle 80% of its filled states, over all its element's atoms, and its marks are the means around their 10% and 90% points. Its count includes its share of the bonds, so a formally empty shell has one too.", "Energies are from the Fermi level, and states are counted down to −12 eV, or −17 for La 5d, In 5s and In 5p. A shell may have gaps between its marks, so its centre is a mean and needn't be a level. Weight in a distant band can pull a mark far out, and the centre too.", "Densities of states are of both spins, and are converged to about 5%, except beside narrow peaks and in dips. Those at the Fermi level are averaged over about 0.1 eV, so beside a steep edge they take in its tail.", "The rest of the states lies in shells that aren't named, such as most elements' outer s, or in no orbital, as between the atoms. Most metals' empty p shells aren't projected on, so their neighbours' counts and shares take in part of that weight.", "The d shell of La is wide enough to take in part of the neighbours' states, so its weight in the filled states and at the Fermi level can be too high.", "The f shell of La is empty in the free atom, so its count is mixed in from other states, and its weight in the filled states and at the Fermi level depends much on the projection.", "These states are calculated without spin–orbit coupling, which would split In 5p."], "values": {"filled_shells": {"La 5d": {"electrons_per_atom": 2.3, "centre_eV": -0.93, "lower_mark_eV": -2.5, "upper_mark_eV": -0.2}, "La 4f": {"electrons_per_atom": 0.1, "centre_eV": -0.61, "lower_mark_eV": -1.5, "upper_mark_eV": -0.1}, "In 5s": {"electrons_per_atom": 1.2, "centre_eV": -5.2, "lower_mark_eV": -5.5, "upper_mark_eV": -4.4}, "In 5p": {"electrons_per_atom": 2.1, "centre_eV": -1.28, "lower_mark_eV": -2.0, "upper_mark_eV": -0.4}}, "states_at_the_fermi_level_per_eV_per_atom": 1.11, "mean_states_per_eV_per_atom_in_ranges_from_the_fermi_level": {"−1.5 to 0 eV": 1.38, "−0.3 to 0 eV": 1.27, "0 to 0.3 eV": 1.34, "0 to 1.5 eV": 1.51}, "shares_at_the_fermi_level_percent": {"La 5d": 77, "La 4f": 9, "In 5p": 6, "the rest": 9}, "states_at_the_fermi_level_per_eV_per_atom_of_its_element": {"La 5d": 1.02, "La 4f": 0.12, "In 5s": 0.022, "In 5p": 0.39}}, "structure": {"cell": {"a": 5.029, "b": 16.082, "c": 5.066}, "sites": [["La", "2a", 0, 0, 0], ["La", "4i", 0, 0.3445, 0], ["La", "4j", 0, 0.167, 0.5], ["In", "2c", 0.5, 0, 0.5]], "relaxed_in": "r²SCAN", "starting_structure": "a calculated one from the Alexandria database"}, "ground_state": {"method": "r²SCAN", "program": "our DFT code", "energy_above_hull_meV_per_atom": 39, "magnetic_order": "none"}, "notes_on_the_results": {"notes": ["Within 1.5 eV of the Fermi level the density of states, per eV and atom and averaged over about 0.1 eV, is highest (1.86) at +1.25 eV. Within 1.5 eV of the Fermi level it is lowest (1.11) at the Fermi level."]}, "run_times": {"this_property": ["Our DFT code, r²SCAN single point with density of states (6 atoms, 448 k-points, 2,548-point k-mesh for the density of states): 29 s on 16 vCPUs (AMD EPYC)."]}}